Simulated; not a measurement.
{"formula": "Sc3Co8Al", "space_group": "R3m", "property": "orbital make-up of the electronic states", "method": {"name": "r²SCAN, with Löwdin's projections of the states", "program": "our DFT code", "known_error": "In our tests on 61 crystals, our DFT code and VASP agreed within 0.05 eV on a centre and 1 point on a share nine times in ten, but another choice of orbitals often changes a share by 10 to 60% of itself, and typically moves a centre by 0.1 eV, or by 0.3 for an early metal's d and 0.7 for a metal's p."}, "notes": ["Our DFT code projects the states on free atoms' orbitals, made orthogonal by Löwdin's method, and our own script averages over energy, so counts and shares are approximate.", "A shell's centre is the mean energy of the middle 80% of its filled states, over all its element's atoms, and its marks are the means around their 10% and 90% points. Its count includes its share of the bonds, so a formally empty shell has one too.", "Energies are from the Fermi level, and states are counted down to −12 eV, or −17 for Sc 3d and Al 3p. A shell may have gaps between its marks, so its centre is a mean and needn't be a level. Weight in a distant band can pull a mark far out, and the centre too.", "Densities of states are of both spins, and are converged to about 5%, except beside narrow peaks and in dips. Those at the Fermi level are averaged over about 0.1 eV, so beside a steep edge they take in its tail.", "The rest of the states lies in shells that aren't named, such as most elements' outer s, or in no orbital, as between the atoms. Most metals' empty p shells aren't projected on, so their neighbours' counts and shares take in part of that weight.", "The d shell of Sc is wide enough to take in part of the neighbours' states, so its weight in the filled states and at the Fermi level can be too high.", "The remaining notes are on the crystal's structure and ground state.", "r²SCAN puts the magnetic metals Cr, Fe and Co too low in energy beside many of their compounds, so one that has been made can seem unstable, most of all where that element is among its competing phases.", "r²SCAN can give a metal moments that are too large, or that the real one lacks, and can choose the wrong order."], "values": {"filled_shells": {"Sc 3d": {"electrons_per_atom": 2.0, "centre_eV": -2.32, "lower_mark_eV": -4.7, "upper_mark_eV": -0.5}, "Co 3d": {"electrons_per_atom": 7.8, "centre_eV": -2.65, "lower_mark_eV": -4.4, "upper_mark_eV": -1.0}, "Al 3p": {"electrons_per_atom": 2.6, "centre_eV": -3.58, "lower_mark_eV": -6.1, "upper_mark_eV": -0.8}}, "states_at_the_fermi_level_per_eV_per_atom": 1.05, "mean_states_per_eV_per_atom_in_ranges_from_the_fermi_level": {"−1.5 to 0 eV": 0.85, "−0.3 to 0 eV": 0.91, "0 to 0.3 eV": 0.97, "0 to 1.5 eV": 0.97}, "shares_at_the_fermi_level_percent": {"Co 3d": 76, "Sc 3d": 11, "Al 3p": 4, "the rest": 9}, "states_at_the_fermi_level_per_eV_per_atom_of_its_element": {"Sc 3d": 0.46, "Co 3d": 1.2, "Al 3p": 0.52}}, "structure": {"cell": {"a": 4.841, "c": 23.681}, "sites": [["Sc", "3a", 0, 0, 0], ["Sc", "3a", 0, 0, 0.1276], ["Sc", "3a", 0, 0, 0.5061], ["Co", "3a", 0, 0, 0.3138], ["Co", "3a", 0, 0, 0.815], ["Co", "9b", 0.1642, 0.8358, 0.8996], ["Co", "9b", 0.1677, 0.8323, 0.3966], ["Al", "3a", 0, 0, 0.6284]], "relaxed_in": "r²SCAN", "starting_structure": "a calculated one from the Alexandria database"}, "ground_state": {"method": "r²SCAN", "program": "our DFT code", "energy_above_hull_meV_per_atom": 24, "magnetic_order": "ferromagnetic"}, "notes_on_the_results": {"notes": ["Within 1.5 eV of the Fermi level the density of states, per eV and atom and averaged over about 0.1 eV, is highest (1.38) at −1.40 eV. Within 1.5 eV of the Fermi level it is lowest (0.50) at −0.55 eV."]}, "run_times": {"this_property": ["Our DFT code, r²SCAN single point with density of states (12 atoms, 9×9×9 k-mesh, 16×16×16 k-mesh for the density of states, spin-polarised): 3.3 min on 16 vCPUs (AMD EPYC)."]}}